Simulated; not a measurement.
{"formula": "SrRhPdSn2", "space_group": "P4/nmm", "property": "electric field gradients and quadrupole couplings", "method": {"name": "r²SCAN", "program": "our DFT code", "known_error": "In our tests on 74 crystals, 83 quadrupole couplings of various elements lay typically 10% from the measured ones, and within 25% four times in five, though small ones can be far off."}, "notes": ["The gradients are for atoms at rest. Vzz is the tensor's principal value of largest size. A coupling is the size of eQVzz/h, for the isotope's tabulated quadrupole moment Q (Stone, IAEA, INDC(NDS)-0833, 2021). A site's number counts its element's sites in the structure's order.", "Spin–orbit coupling is left out, which can move the gradients at and beside Sn. In our tests it moved some heavy elements' by next to nothing, and Bi's in Bi₂Se₃ by over half.", "The gradient at Pd is what is left of large parts that cancel. In our repeats of gradients over 0.3 × 10²¹ V/m² that passed our other checks, our DFT code's and VASP's sizes differed by over a quarter at 3 of 36 sites of Pd and 12 of 55 of Pt."], "caution": "Some of these results are doubtful; see the notes after them.", "values": {"sites": {"Sr": {"Vzz_1e21_V_per_m2": 1.11, "asymmetry": 0.0, "isotope": "87Sr", "quadrupole_coupling_size_MHz": 8.22, "highest_NQR_line_MHz": 1.37}, "Rh": {"Vzz_1e21_V_per_m2": -0.39, "asymmetry": 0.0}, "Pd": {"Vzz_1e21_V_per_m2": 6.84, "asymmetry": 0.0, "Vzz_axis": "along c", "isotope": "105Pd", "quadrupole_coupling_size_MHz": 109, "highest_NQR_line_MHz": 32.7}, "Sn1": {"Vzz_1e21_V_per_m2": -5.08, "asymmetry": 0.0}, "Sn2": {"Vzz_1e21_V_per_m2": -5.21, "asymmetry": 0.0}}}, "structure": {"origin_choice": 2, "cell": {"a": 4.707, "c": 10.286}, "sites": [["Sr", "2c", 0.25, 0.25, 0.2439], ["Rh", "2c", 0.25, 0.25, 0.6236], ["Pd", "2a", 0.75, 0.25, 0], ["Sn", "2b", 0.75, 0.25, 0.5], ["Sn", "2c", 0.25, 0.25, 0.8759]], "relaxed_in": "r²SCAN", "starting_structure": "a calculated one from the Open Quantum Materials Database"}, "ground_state": {"method": "r²SCAN", "program": "our DFT code", "energy_above_hull_meV_per_atom": 3, "magnetic_order": "none"}, "notes_on_the_results": {"notes": ["By Löwdin's projections, Pd's d orbitals hold 9.39 electrons, and dxy + dx²−y² − (dxz + dyz)/2 − dz² is −0.05, with z along the axis of Vzz. These counts move charge from anions to cations, so they compare only between sites with like neighbours, and to about 0.03 electron. A positive imbalance makes Vzz more positive, but uneven p orbitals, which aren't counted, often outweigh it.", "At Sr, Rh, Sn1 and Sn2, a coarser mesh of k-points may change the gradient by up to a quarter, or by 0.04 × 10²¹ V/m² where it is small."]}, "run_times": {"this_property": ["Our DFT code, r²SCAN single point with electric field gradients (10 atoms, 1,800 k-points): 19 s on 16 vCPUs (AMD EPYC).", "Our DFT code, r²SCAN single point with electric field gradients (10 atoms, 784 k-points): 27 s on 4 vCPUs (AMD EPYC).", "Our DFT code, r²SCAN single point (10 atoms, 384 k-points): 27 s on 4 vCPUs (AMD EPYC).", "Together these used 8.7 vCPU-minutes."]}}